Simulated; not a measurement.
{"material": "Pm-3m Ba₃SnO(111) on R-3m PtCoO₂(0001)", "family": "joints between two conductors", "design": {"substrate": "PtCoO2", "film": "Ba3SnO", "fit": 1}, "method": "One abrupt interface between two stoichiometric slabs in vacuum, at 0 K, with the film strained to the substrate. Indices are on the axes of each space group's standard setting. Each crystal was relaxed beforehand in r²SCAN+rVV10 in VASP. The learned potential PET-MAD ranked its faces and endings, and with D3 chose the arrangement, and but for magnetic metals and some other magnets set the film's thinning and inner displacements and each slab's far face, which DFT holds as they are. r²SCAN+rVV10 in our DFT code (PAW, 480 eV, dipole correction) relaxed up to 6 Å on each side of the interface, and the same atoms of each slab alone, for up to three pairs of endings. The values are those of the pair with the highest work of separation less the cost of its two cuts, which is the potential's less what the bare slabs gain in DFT.", "check_against_measurements": {"summary": "The works were compared with published values for 30 pairs. The 6 pairs of solid elements, whose values rest on estimated surface energies, were 0.27 J/m² off (root mean square), but the 24 of a metal on a carbide, nitride or boride, mostly measured as liquid drops and then raised by 28% (the median by which the solid metals' calculated surface energies exceed their liquids' measured surface tensions), were 1.3 J/m² too high on average, and their differences hardly beat predicting none (1.15 against 1.26 J/m²). The work functions of 41 faces, nearly all of elements, were 0.31 eV off, and 0.11 eV too low on average. Works between other compounds, and the distance, are unchecked. About a fifth of the library was added after this comparison: most of its magnets, ordered alloys and semimetals, every crystal of over 24 atoms, and those with Pr, Nd or a noble gas.", "properties": {"work of separation": {"bar": "missed, with an error in a change of 1.18 J/m², against a bar of 0.45 and 1.44 for predicting no change", "least_change_taken_as_resolved": "1.45 J/m²"}, "contact potential": {"bar": "missed, with an error in a change of 0.41 eV, against a bar of 0.30 and 0.82 for predicting no change", "least_change_taken_as_resolved": "0.45 eV"}}}, "warnings": ["Nothing tests how far the two crystals would react in time, or whether this interface could be grown. Other faces, endings or oxygen contents can give very different values."], "caution": "Some of these results are doubtful; see the notes after them.", "substrate": {"formula": "PtCoO2", "space_group": "R-3m", "lattice_lengths_A": [2.815, 2.815, 17.819], "face": "(0001)", "cells_in_the_ending": 1, "outer_planes_before_relaxing": "O, Co at 1.0 Å, O at 1.9 Å", "on_the_relaxed_bare_face": "each element's outermost atom lies at a depth of 0.0 Å for O, 0.9 Å for Co and 3.9 Å for Pt", "bare_work_function_eV": 7.89}, "film": {"formula": "Ba3SnO", "space_group": "Pm-3m", "lattice_lengths_A": [5.438, 5.438, 5.438], "face": "(111)", "cells_in_the_ending": 1, "outer_planes_before_relaxing": "Ba₃Sn, O at 1.6 Å", "on_the_relaxed_bare_face": "each element's outermost atom lies at a depth of 0.0 Å for Ba, 0.1 Å for Sn and 1.4 Å for O", "note": "The lattice lengths are the unstrained crystal's, and the bare levels the strained film's.", "bare_work_function_eV": 2.56}, "fit": "1 cell of Ba₃SnO(111) on 7 of PtCoO₂(0001), with [01-1] along [41-50], in 48.1 Å² and 76 atoms; the film is strained by −3.1% and −3.1% in the plane and +2.1% along its normal", "values": {"work_of_separation_J_per_m2": 4.11, "shortest_distance_across_A": 2.24, "contact_potential_eV": -5.33}, "standard_errors": {}, "definitions": {"work_of_separation_J_per_m2": "The energy to part the interface into two relaxed slabs, with the film still strained.", "shortest_distance_across_A": "The shortest distance between an atom of the substrate and one of the film.", "contact_potential_eV": "The film's work function less the substrate's, on the bare faces that join."}, "search": ["the learned potential PET-MAD, with D3's dispersion, relaxed 64 placings of 4 pairs of endings, and has a work of separation of 3.58 J/m² for this one", "PtCoO₂ ends, before relaxing and in one cell of its face, in O, Co at 1.0 Å, O at 1.9 Å", "Ba₃SnO ends, before relaxing and in one cell of its face, in Ba₃Sn, O at 1.6 Å"], "other_endings": ["in the same DFT with PtCoO₂ ending in Pt, O at 2.0 Å, Co at 3.0 Å, which ranks 0.28 J/m² behind: contact potential −2.71 eV and work of separation 3.82 J/m², with a bare work function of 5.28 eV for PtCoO₂ and Sn–Pt nearest across (its joined cell's furthest atom, of Sn, moved 0.44 Å)", "in the same DFT with PtCoO₂ ending in Pt, O at 2.0 Å, Co at 3.0 Å and Ba₃SnO ending in O, Ba₃Sn at 1.6 Å, which ranks 0.74 J/m² behind: contact potential −2.73 eV and work of separation 3.34 J/m², with a bare work function of 5.28 eV for PtCoO₂, a bare work function of 2.54 eV for Ba₃SnO and O–Pt nearest across (its joined cell's furthest atom, of Sn, moved 0.73 Å)"], "bonding": "shortest distance across 2.24 Å (Sn–O, the film's atom first); contacts within 1.17 times their covalent radii and 0.7 Å of both atoms' shortest: Sn–O 2.1 per nm² at 2.24 Å, Ba–O 25.0 per nm² at 2.51–3.17 Å, Ba–Co 6.2 per nm² at 3.16 Å", "structure": {"cell_A": [[-1.408, 7.315, 0.0], [-5.631, -4.876, 0.0], [0.0, 0.0, 35.84]], "symbols": "Pt O Co O Pt O Co O Pt O Co O Pt O Co O Pt O Co O Pt O Co O Pt O Co O Pt O Co O Pt O Co O Pt O Co O Pt O Co O Pt O Co O Pt O Co O Pt O Co O O Ba Ba Ba Sn O Ba Ba Ba Sn O Ba Ba Ba Sn O Ba Ba Ba Sn", "substrate_atoms": 56, "positions_from_the_learned_potential_A": [[-5.63, 0.02, 6.68], [-5.63, 0.0, 8.79], [-2.81, -1.62, 9.72], [-4.22, -0.81, 10.68], [-4.23, -0.82, 12.68], [-4.23, -0.82, 14.67], [-4.24, -2.44, 15.66], [-2.85, -1.6, 16.62], [-5.63, -4.85, 6.68], [-5.63, -4.87, 8.79], [-4.22, 0.81, 9.72], [-5.63, 1.63, 10.68], [-5.63, 1.63, 12.69], [-5.62, 1.64, 14.69], [-5.63, -0.0, 15.63], [-4.19, 0.84, 16.62], [-4.22, 2.46, 6.68], [-4.22, 2.44, 8.79], [-1.41, 0.81, 9.72], [-2.81, 1.63, 10.68], [-2.82, 1.63, 12.68], [-2.82, 1.64, 14.67], [-2.82, 0.0, 15.62], [-1.41, 0.77, 16.62], [-4.22, -2.41, 6.68], [-4.22, -2.44, 8.79], [-2.81, 3.25, 9.72], [-4.22, 4.07, 10.68], [-4.23, 4.07, 12.69], [-4.24, 4.07, 14.69], [-4.22, 2.45, 15.66], [-2.82, 3.29, 16.62], [-1.4, 2.46, 6.68], [-1.41, 2.44, 8.79], [-5.63, 3.25, 9.72], [-5.63, -3.25, 10.68], [-5.63, -3.26, 12.69], [-5.63, -3.26, 14.69], [-7.03, 2.43, 15.66], [-5.63, 3.25, 16.71], [-2.81, 4.9, 6.68], [-2.81, 4.88, 8.79], [-5.63, -1.62, 9.72], [-1.41, 4.07, 10.68], [-1.41, 4.06, 12.68], [-1.41, 4.07, 14.67], [-1.41, 2.44, 15.63], [-5.67, -1.64, 16.62], [-2.81, 0.02, 6.68], [-2.81, 0.0, 8.79], [-1.41, 5.69, 9.72], [-1.41, -0.81, 10.68], [-1.4, -0.81, 12.68], [-1.4, -0.81, 14.67], [-2.82, 4.88, 15.63], [-1.38, 5.67, 16.62], [-2.8, -0.01, 29.16], [-4.95, -0.43, 28.46], [-2.76, 5.65, 28.46], [-2.07, 2.06, 28.45], [-5.6, 3.24, 28.0], [-1.38, 4.05, 26.56], [-3.48, 3.65, 25.07], [-5.61, -2.44, 25.07], [-6.31, 1.2, 25.07], [-2.79, -0.01, 24.92], [-5.6, 3.24, 23.41], [-0.69, 0.41, 21.85], [-4.21, 1.59, 21.89], [-3.47, -2.04, 21.89], [-1.38, 4.05, 21.86], [-2.79, -0.0, 20.21], [-4.9, -0.41, 18.67], [-2.81, 5.66, 18.67], [-2.09, 2.04, 18.67], [-5.63, 3.24, 18.81]], "relaxed_positions_A": [[-5.63, 0.02, 6.68], [-5.63, 0.0, 8.79], [-2.81, -1.62, 9.72], [-4.22, -0.81, 10.68], [-4.22, -0.82, 12.68], [-4.22, -0.83, 14.67], [-4.23, -2.44, 15.66], [-2.84, -1.61, 16.62], [-5.63, -4.85, 6.68], [-5.63, -4.87, 8.79], [-4.22, 0.81, 9.72], [-5.63, 1.63, 10.68], [-5.62, 1.63, 12.68], [-5.62, 1.63, 14.68], [-5.62, -0.0, 15.62], [-4.19, 0.83, 16.62], [-4.22, 2.46, 6.68], [-4.22, 2.44, 8.79], [-1.41, 0.81, 9.72], [-2.81, 1.63, 10.68], [-2.82, 1.63, 12.68], [-2.82, 1.64, 14.67], [-2.81, 0.0, 15.62], [-1.41, 0.78, 16.62], [-4.22, -2.41, 6.68], [-4.22, -2.44, 8.79], [-2.81, 3.25, 9.72], [-4.22, 4.07, 10.68], [-4.23, 4.07, 12.68], [-4.23, 4.07, 14.68], [-4.22, 2.45, 15.66], [-2.81, 3.29, 16.62], [-1.4, 2.46, 6.68], [-1.41, 2.44, 8.79], [-5.63, 3.25, 9.72], [-5.63, -3.25, 10.68], [-5.63, -3.26, 12.68], [-5.63, -3.27, 14.68], [-7.03, 2.43, 15.66], [-5.63, 3.25, 16.69], [-2.81, 4.9, 6.68], [-2.81, 4.88, 8.79], [-5.63, -1.62, 9.72], [-1.41, 4.07, 10.68], [-1.41, 4.07, 12.68], [-1.41, 4.06, 14.66], [-1.41, 2.44, 15.62], [-5.66, -1.64, 16.62], [-2.81, 0.02, 6.68], [-2.81, 0.0, 8.79], [-1.41, 5.69, 9.72], [-1.41, -0.81, 10.68], [-1.4, -0.81, 12.68], [-1.39, -0.81, 14.67], [-2.81, 4.88, 15.62], [-1.37, 5.67, 16.62], [-2.81, -0.0, 29.19], [-4.97, -0.42, 28.48], [-2.78, 5.66, 28.49], [-2.09, 2.08, 28.47], [-5.62, 3.25, 28.02], [-1.4, 4.06, 26.59], [-3.5, 3.66, 25.09], [-5.63, -2.43, 25.1], [-6.32, 1.21, 25.1], [-2.8, 0.0, 24.95], [-5.62, 3.25, 23.44], [-0.7, 0.39, 21.9], [-4.21, 1.61, 21.9], [-3.51, -2.03, 21.88], [-1.4, 4.06, 21.93], [-2.81, -0.0, 20.26], [-4.92, -0.41, 18.68], [-2.81, 5.69, 18.68], [-2.1, 2.03, 18.68], [-5.62, 3.26, 18.93]], "largest_force_eV_per_A": 0.028}, "notes_on_the_results": {"warnings": ["Ba₃SnO has few states at its Fermi level, which its faces, strain or doping can therefore move, and it's calculated without spin–orbit coupling."]}, "run_times": ["structure search with the learned potential PET-MAD and D3 (76 atoms): 193 s on 16 vCPUs (AMD EPYC).", "r²SCAN+rVV10 relaxation of a slab in our DFT code, 4 runs (56 to 76 atoms): 70 to 315 s each on 16 vCPUs (AMD EPYC).", "r²SCAN+rVV10 single point of a slab in our DFT code, 2 runs (76 atoms): 323 to 325 s each on 60 vCPUs (Intel Xeon).", "r²SCAN+rVV10 single point of a slab in our DFT code, 2 runs (56 atoms): 168 to 250 s each on 16 vCPUs (AMD EPYC).", "r²SCAN+rVV10 relaxation of a slab in our DFT code, 3 runs (20 to 76 atoms): 126 to 633 s each on 16 vCPUs (AMD EPYC, Intel Xeon).", "r²SCAN+rVV10 single point of a slab in our DFT code, 2 runs (20 atoms): 137 to 217 s each on 16 vCPUs (AMD EPYC, Intel Xeon).", "r²SCAN+rVV10 single point of a slab in our DFT code (76 atoms): 836 s on 60 vCPUs (Intel Xeon)."]}